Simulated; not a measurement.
{"formula": "FrAsCl6", "space_group": "C2/c", "property": "relaxed structure and formation energy", "method": {"name": "r²SCAN+rVV10", "program": "dft", "known_error": "On compounds with a large volume per atom in our tests, it missed measured formation enthalpies by 0.06 eV per atom and volumes by 1.7% on average."}, "notes": ["The values with spin–orbit coupling rest on a further run, with no atom moved. All the others leave it out.", "The hull is built from a list of measured and predicted phases of these elements, in the same method. Most of those were relaxed by a learned potential and then loosely by DFT, which in a few left the potential's cell as it was.", "A label such as Cl1 counts that element's sites, in the structure's order.", "Our list of phases has no other structure of this formula, so none was compared.", "Nearly all the compounds of Fr from which the hull is built are copies of like elements' compounds, so a missing competing phase is likelier than usual.", "Francium has no stable isotope, so this crystal is radioactive.", "The gap of a halide in r²SCAN+rVV10 is typically 25 to 35% too narrow, by our tests."], "values": {"formation_energy_eV_per_atom": -1.142, "energy_above_hull_meV_per_atom": 0, "band_gap_eV": 1.57, "gap_is_direct": true, "least_direct_gap_eV": 1.57, "density_g_per_cm3": 3.74, "volume_Å3_per_atom": 28.35, "magnetic_order": "none", "formation_energy_with_spin_orbit_eV_per_atom": -1.141, "band_gap_with_spin_orbit_eV": 1.56, "least_direct_gap_with_spin_orbit_eV": 1.56, "dimensions_of_bonding": 3, "is_polar": false, "nearest_neighbours_Å": {"As–Cl": 2.26, "Fr–Cl": 3.58}, "neighbours": {"Fr": "12 Cl at 3.58 to 3.78 Å [FrCl₁₂ anticuboctahedron]", "As": "6 Cl (2 at 2.26 and 4 at 2.27 Å) [AsCl₆ octahedron]", "Cl1": "1 As at 2.27 Å and 2 Fr at 3.68 Å", "Cl2": "1 As at 2.26 Å and 2 Fr at 3.72 and 3.78 Å", "Cl3": "1 As at 2.27 Å and 2 Fr at 3.58 and 3.59 Å"}, "lowest_mixture_of_other_formulas": [{"formula": "Fr3As2Cl9", "space_group": "P-3m1", "share_of_atoms": 0.583, "formation_energy_eV_per_atom": -1.578, "structure_is_by_analogy": true}, {"formula": "Cl2", "space_group": "Cmce", "share_of_atoms": 0.25, "formation_energy_eV_per_atom": -0.207, "structure_is_from": "the Materials Project"}, {"formula": "AsCl3", "space_group": "P2_12_12_1", "share_of_atoms": 0.167, "formation_energy_eV_per_atom": -0.905, "structure_is_from": "the Materials Project"}], "energy_above_that_mixture_meV_per_atom": -19}, "structure": {"cell": {"a": 11.951, "b": 6.415, "c": 12.201, "beta": 104.09}, "sites": [["Fr", "4e", 0, 0.145, 0.25], ["As", "4c", 0.25, 0.25, 0], ["Cl", "8f", 0.0742, 0.3549, 0.8969], ["Cl", "8f", 0.1685, 0.0417, 0.5496], ["Cl", "8f", 0.2183, 0.4196, 0.153]], "relaxed_in": "r²SCAN+rVV10", "before_relaxation": {"source": "a guess, made by putting other elements into another crystal's structure, with its cell estimated from like compounds, by learned potentials and a fit to DFT's volumes", "space_group": "C2/c", "cell": {"a": 12.125, "b": 6.55, "c": 12.257, "beta": 103.43}, "sites": [["Fr", "4e", 0, 0.1288, 0.25], ["As", "4c", 0.25, 0.25, 0], ["Cl", "8f", 0.0805, 0.3659, 0.8945], ["Cl", "8f", 0.162, 0.0364, 0.542], ["Cl", "8f", 0.2155, 0.4107, 0.1542]]}}, "notes_on_the_results": {"notes": ["DFT reaches this structure both by itself and after a learned potential has taken the relaxation's first steps. No distortion of lower symmetry was looked for, except any that an order of spins or orbitals brings, so the crystal may be unstable against one.", "The formation energy is relative to bcc Fr (a calculated form, as the solid has never been made), grey As and Cl₂ molecules.", "The relaxed crystal is itself among the listed phases, one built by analogy with a form of CsAsCl₆.", "No moments survive from a start with parallel spins.", "The band gap is direct, at Γ."]}, "run_times": {"relaxation_and_ground_state": ["The learned potential PET-MAD, first guess at the structure, which DFT may not use (16 atoms): 11 s on 4 vCPUs (AMD EPYC).", "r²SCAN+rVV10 single point, 3 runs (16 atoms): from 19 s (100 k-points) to 40 s (24 k-points, spin-polarised) on 16 vCPUs (Intel Xeon), summing to 98 s.", "r²SCAN+rVV10 single point (16 atoms, 15 k-points): 42 s on 4 vCPUs (Intel Xeon).", "r²SCAN+rVV10 relaxation, 2 runs (16 atoms): 30 s (15 k-points, 5 steps) and 2.1 min (24 k-points, 9 steps) on 16 vCPUs.", "r²SCAN+rVV10 single point with band energies (16 atoms, 24 k-points, bands at 64 k-points): 35 s on 16 vCPUs (Intel Xeon).", "r²SCAN+rVV10 single point with band energies (16 atoms, 24 k-points, bands at 5 k-points): 57 s on 4 vCPUs (Intel Xeon).", "r²SCAN+rVV10+SOC single point with band energies (16 atoms, 15 k-points, bands at 8 k-points): 79 s on 16 vCPUs (Intel Xeon).", "Together these used 1.8 vCPU-hours."]}}